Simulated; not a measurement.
{"material": "InP/Hg₀.₀₆₂₅Mg₀.₉₃₇₅S₀.₃₁₂₅Se₀.₆₈₇₅ on InP(110)", "family": "junctions between semiconductors of different families", "design": {"substrate": "InP", "face": "110", "first": "InP", "second": "Hg0.0625Mg0.9375S0.3125Se0.6875"}, "method": "VASP, version 6.6.1. Each layer is strained to the substrate's lattice and relaxed in r²SCAN+rVV10, an alloy as one quasirandom cell of 32 atoms. Its band edges are HSE06's, plus the shift that spin–orbit coupling gives the valence edge at Γ in r²SCAN. An alloy's conduction edge is the centre of its lowest valley, by our own unfolding of the cell's states. A cubic alloy's valence edge comes from the centre of its cell's three top levels, which our own code splits again by the standard three-band formula, with the parent crystals' calculated splitting under that strain and the cell's own strength of spin–orbit coupling. A superlattice of the two, of 24 to 128 atoms and relaxed in r²SCAN, lines them up by the electrostatic potential at its inner atoms. Our own optimiser moves the atoms, and a step whose electrons don't converge is discarded and repeated with another algorithm.", "check_against_measurements": {"summary": "Against 14 measured junctions between families, the barrier for holes missed by 0.38 eV on average and by up to 0.75. Ten have germanium or its tin alloy as one side, six of them from one laboratory, and all ten steps came out too large in size. Only two join a III–V to a II–VI, and both came out about 0.2 eV too small. The other two, with silicon and copper chloride, came out 0.6 eV too small, and silicon-rich layers were left out of these rules after that was seen. Ten were measured on (001), where the offset depends on the interface's make-up, and all were calculated on (110). Barriers for electrons missed by 0.34 on average, their changes were no better than predicting none, and the gaps weren't scored.", "properties": {"barrier for holes": {"bar": "missed, with values 0.38 eV off on average against a bar of 0.34, though its error in a change is 0.17 where predicting no change has 0.49", "least_change_taken_as_resolved": "0.65 eV"}}, "failed": {"barrier for electrons": "an error in a change of 0.34 eV, against a bar of 0.17 and 0.33 for predicting no change"}}, "no_result": "The relaxation of Hg₀.₀₆₂₅Mg₀.₉₃₇₅S₀.₃₁₂₅Se₀.₆₈₇₅ did not settle in 22 steps.", "run_times": ["r²SCAN+rVV10 relaxation of a strained layer in VASP (4 atoms): 53 s on 16 vCPUs (Intel Xeon).", "r²SCAN and HSE06 levels of a strained layer in VASP (4 atoms): 90 s on 16 vCPUs (Intel Xeon).", "r²SCAN levels of a strained layer, without and with spin–orbit coupling, in VASP (4 atoms): 52 s on 16 vCPUs (Intel Xeon).", "a step, with no result: 8,502 s on 16 vCPUs (AMD EPYC)."]}